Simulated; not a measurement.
{"formula": "InGaP2", "space_group": "I-42d", "property": "core-level shift in X-ray photoemission", "of": {"line": "P 2p", "reference": "CoP, in space group 62"}, "method": {"name": "r²SCAN without spin–orbit coupling, with a core electron taken out of one atom in a supercell of 64 atoms, and the valence electrons relaxed (ΔSCF). Our own script subtracts the reference crystal's result", "program": "VASP 6.6.1, with our DFT code and pydefect 0.10.1 for a charged supercell's images", "known_error": "In our tests on 31 lines of mostly covalent crystals with a gap and no oxygen or halogen, it missed the measured shifts by 0.3 eV on average, usually too high, and by about 0.9 in diamond, AlN and ZnS, while in ionic oxides most shifts were about 1 eV too high."}, "notes": ["The hole leaves the supercell charged. The screening part includes a correction of +0.19 eV for its periodic images, with the electrons' permittivity of 9.5 to 9.7 that our DFT code gives in r²SCAN.", "Counted from the valence band's top, as the known error's measurements of such crystals are too, a shift tells as much of that top as of the atom's charge. Counted from the Fermi level, as most spectra are, the line would lie higher by up to that top's real distance from the conduction band. The top is r²SCAN's, whose error differs between kinds of state, so a small shift between two crystals with unlike tops may be the functional's.", "A positive shift is a higher binding energy than the reference's. The initial-state part is from the level's depth in the ground state, and the screening part is positive where the hole is screened less well than in the reference. Satellites, vibrations and surfaces are left out.", "The level's depth is from the crystal's own cell, and the screening part from two runs of the supercell with the same settings, with the hole and without. There the hole's atom is a species of its own, and the others may have softer PAW files.", "The reference was calculated at its measured structure.", "The remaining notes are on the crystal's structure and ground state.", "The gap in r²SCAN is typically 20 to 30% too narrow, by our tests."], "caution": "The crystal's structure or ground state is in some doubt; see the notes after the results.", "values": {"binding_energy_from_the_valence_band_top_eV": 127.77, "binding_energy_shift_eV": -1.73, "initial_state_part_eV": -2.11, "screening_part_eV": 0.38, "counted_from": "the valence band's top", "reference_counted_from": "the Fermi level"}, "structure": {"cell": {"a": 5.69, "c": 11.279}, "sites": [["In", "4a", 0, 0, 0], ["Ga", "4b", 0, 0, 0.5], ["P", "8d", 0.2771, 0.25, 0.125]], "relaxed_in": "r²SCAN", "starting_structure": "a calculated one from the Alexandria database"}, "ground_state": {"method": "r²SCAN", "program": "our DFT code", "energy_above_hull_meV_per_atom": 12, "magnetic_order": "none"}, "notes_on_the_results": {"notes": ["The remaining notes are on the crystal's structure and ground state.", "Learned potentials relaxed some other structures of this formula and put them higher, and DFT didn't calculate them, so one may still be lower."]}, "run_times": {"this_property": ["Our DFT code, r²SCAN DFPT permittivity and Born charges with their ground state (8 atoms, 5×5×5 k-mesh, 7×7×7 k-mesh for the density and further k-points of its own for the field's response): 20 s on 16 vCPUs (AMD EPYC).", "pydefect, image-charge correction: 1 s on 4 vCPUs (Intel Xeon).", "Its runs, timed or not, include those on its reference."]}}